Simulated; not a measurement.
{"material": "amorphous SiO₂/largely crystalline HfO₂ with an oxide layer of 50% P and 50% U", "family": "dipole layers between amorphous silica and largely crystalline hafnia", "design": {"dopant": "U", "codopant": "P", "share": 50}, "added_cations_1e14_per_cm2": {"P": 3.63, "U": 3.63}, "method": "Learned potentials made this structure. NEP89 quenched the two films, and PET-MAD relaxed them, and then, with every mass set to 25 u, melted the middle of the stack at 5000 K, held it at 3200 K for 4.5 ps, cooled it to 1400 K in 9 ps and then to 100 K, and relaxed it. r²SCAN at 500 eV (PAW, Γ point, dipole correction) then relaxed it for up to 12 steps, towards 0.12 eV/Å. Atoms tagged 0 stayed where the potentials put them, and those tagged 2 moved as one body. The undoped stacks' and crystalline oxides' values were calculated beforehand in the DFT code, with the same PAW files. A threshold shift is the vacuum step of a blank, which is the same stack with a layer of HfO₂, less this stack's. In trials with P alone, no chain of bonds joined the silica to the hafnia in 3 of 16 cells. The shift of such a cell is that of two separate faces with the oxide between them, and not of a bonded gate stack.", "check_against_measurements": "This method missed its check: for six elements, differences between mean shifts were 0.32 V off, where 0.25 was allowed and predicting no change gives 0.44. That supports a large change's direction, and not its size. The other quantities are unchecked. No measured shift was compared for P. No measured shift was compared for U.", "limits": "There is no silicon channel, gate metal or fixed charge, and the layer was put at the interface by hand. The potentials have no explicit long-range electrostatics. PET-MAD's energies favour large dipoles more than r²SCAN's do, so it probably exaggerates differences between layers. The slab's free faces can set its gap. The melt's height is fixed by an assumed volume for each oxide, which the added thickness mostly repeats.", "note": "This is one small glass. Its step scatters from glass to glass by 0.6 to 1.2 V, depending on the layer, so only the mean of many is a prediction. A state's shares are as the DFT code divides it among the atoms, and another division would give other shares.", "zero_of_the_shifts": "The blank only adds HfO₂ to HfO₂, which should shift nothing, yet its vacuum step lies 0.26 ± 0.05 V from that of the stack with no layer, for an unknown cause. So the zero of these shifts is unsure by about that much, and those from the blank were mostly more negative than the measured ones.", "threshold_shift_of_all_cells_V": {"mean": -0.467, "standard_error": 0.073, "cells": 119, "mean_from_the_stack_with_no_layer": -0.19}, "r2SCAN": {"vacuum_step_hafnia_less_silica_eV": -1.908, "slab_gap_eV": 1.758, "highest_filled_state_shares": {"O": 0.93, "Si": 0.02, "Hf": 0.04, "P": 0.0, "U": 0.01}, "lowest_empty_state_shares": {"O": 0.09, "Si": 0.0, "Hf": 0.0, "P": 0.0, "U": 0.91}, "threshold_shift_V": 0.268, "largest_force_left_eV_per_angstrom": 0.073, "dopants": {"P": {"effective_coordination_number": 3.95, "oxygen_bond_angstrom": 1.536, "share_of_its_oxygens_on_Si": 0.19, "share_of_its_oxygens_on_Hf": 0.56}, "U": {"effective_coordination_number": 4.42, "oxygen_bond_angstrom": 2.018, "share_of_its_oxygens_on_Si": 0.11, "share_of_its_oxygens_on_Hf": 0.58}}, "Si_O_Si_bridges": 43, "oxygens_on_one_Si": 10, "O_O_bonds": 0}, "HSE06_on_that_structure": {"vacuum_step_hafnia_less_silica_eV": -2.091, "slab_gap_eV": 3.094}, "structure_from_the_learned_potentials": {"cell_angstrom": [10.5, 10.5, 30.0], "elements": "O O Si O Si O Si O O O O Si O Si O O Si O O O O O O Si O O O O Si O O O Si Si Si O O Si O O Si O Si O O Si Si O O Si O Si Si O Si Si O O O O O O O O O O O Si O O Si Si O O Hf Hf O O O Hf Hf O O O O Hf Hf O Hf O Hf Hf O O O O O O O Hf Hf O O O O O O O O O Hf Hf O O O Hf Hf O O Hf O Hf O O O O Hf O Hf Hf O Hf Hf O O O O O Hf O Hf O O O P O U O O O P O O O O P O U O O U O O O O O O O O O O P U O", "tags": "000011001110110101010000001100001000010110110011101011110100011001001010111221221112122122212111212211112111122112121222212221112221122212121221111111111111111111111111111111", "positions_angstrom": [[2.664, 7.051, 7.32], [5.564, 3.476, 7.791], [6.219, 0.589, 6.821], [2.446, 10.055, 8.731], [4.288, 4.15, 11.556], [7.317, 10.104, 10.149], [6.163, 3.412, 6.29], [1.375, 8.033, 5.287], [8.263, 10.169, 12.628], [6.601, 6.781, 9.916], [0.048, 7.543, 12.25], [8.824, 4.387, 7.108], [5.073, 5.548, 11.626], [5.168, 1.716, 13.143], [7.292, 1.156, 7.933], [0.726, 5.71, 10.508], [5.41, 6.345, 5.797], [4.026, 7.069, 9.686], [6.736, 7.254, 5.488], [9.838, 10.468, 9.169], [0.376, 8.959, 7.538], [8.032, 5.595, 7.788], [9.531, 3.603, 8.349], [0.558, 3.048, 8.371], [3.46, 4.846, 8.369], [6.916, 9.828, 6.086], [4.178, 0.463, 13.002], [8.428, 1.649, 10.492], [0.179, 8.973, 5.94], [4.008, 6.889, 5.103], [3.392, 2.081, 8.391], [5.607, 4.732, 5.473], [1.199, 4.264, 11.087], [7.649, 8.38, 6.278], [3.836, 6.4, 8.247], [9.908, 4.815, 5.968], [5.872, 1.86, 5.824], [7.722, 9.803, 14.109], [5.21, 6.528, 7.396], [0.878, 8.442, 10.021], [0.478, 3.16, 13.881], [7.77, 8.082, 7.889], [5.229, 6.948, 10.807], [9.143, 7.034, 9.883], [9.162, 8.438, 5.641], [3.307, 0.58, 7.769], [7.859, 6.826, 8.906], [10.099, 1.798, 14.062], [0.367, 3.75, 12.357], [0.934, 4.253, 5.862], [2.715, 4.455, 11.549], [4.21, 3.451, 8.655], [8.281, 0.59, 9.211], [6.438, 1.418, 12.194], [0.78, 9.623, 8.919], [7.594, 0.589, 11.462], [0.987, 2.714, 5.241], [4.674, 3.37, 10.194], [1.383, 4.032, 7.392], [1.86, 5.415, 5.229], [4.829, 0.07, 7.517], [1.099, 3.15, 9.88], [0.007, 4.384, 14.851], [2.594, 0.757, 6.314], [7.766, 3.491, 6.309], [4.615, 3.177, 12.791], [0.278, 0.039, 5.433], [2.464, 6.873, 5.7], [5.07, 8.154, 11.858], [0.528, 1.597, 7.622], [0.065, 7.177, 10.632], [1.073, 1.298, 6.092], [2.016, 4.772, 20.024], [2.137, 10.245, 20.312], [9.096, 5.055, 20.677], [2.442, 8.663, 24.476], [0.971, 8.666, 23.083], [8.433, 9.402, 17.394], [8.942, 8.674, 22.876], [2.444, 1.661, 24.476], [9.199, 8.44, 20.531], [9.794, 10.31, 21.21], [7.797, 3.46, 20.413], [1.296, 10.414, 24.897], [8.495, 8.605, 14.855], [2.443, 5.159, 24.474], [10.359, 3.412, 23.361], [2.228, 8.102, 17.505], [7.696, 5.164, 24.46], [3.741, 6.912, 24.846], [5.106, 6.913, 23.371], [4.268, 1.681, 20.714], [3.739, 10.412, 24.851], [2.909, 10.016, 15.137], [1.917, 2.46, 14.28], [5.243, 10.208, 16.904], [8.942, 1.663, 22.878], [10.186, 6.829, 21.277], [0.974, 5.162, 23.078], [5.103, 10.413, 23.373], [3.619, 5.339, 20.781], [10.335, 8.092, 18.924], [4.789, 10.35, 21.347], [2.479, 7.164, 20.296], [3.688, 8.667, 22.89], [7.285, 9.111, 19.82], [10.062, 5.186, 18.971], [4.78, 3.556, 21.18], [5.549, 1.3, 19.276], [6.218, 8.664, 23.077], [5.107, 3.412, 23.37], [4.242, 9.023, 13.475], [10.231, 3.392, 21.273], [6.22, 1.661, 23.084], [2.312, 0.412, 17.912], [10.361, 6.913, 23.359], [6.894, 10.385, 18.258], [8.993, 6.916, 24.829], [6.55, 10.411, 24.895], [7.695, 8.664, 24.462], [8.946, 5.165, 22.875], [6.735, 2.975, 18.75], [1.296, 3.413, 24.897], [8.991, 10.416, 24.839], [3.692, 1.66, 22.89], [6.308, 7.717, 17.437], [6.121, 7.414, 19.546], [6.468, 6.303, 13.997], [7.697, 1.662, 24.466], [10.358, 10.416, 23.363], [3.74, 3.409, 24.846], [9.317, 1.71, 20.632], [3.471, 8.801, 20.804], [6.22, 5.164, 23.076], [6.551, 3.417, 24.891], [1.298, 6.91, 24.892], [4.936, 7.092, 21.222], [8.99, 3.415, 24.832], [1.253, 6.281, 18.806], [3.692, 5.159, 22.89], [1.135, 0.625, 14.617], [0.974, 1.664, 23.081], [6.552, 6.915, 24.89], [8.441, 6.332, 16.12], [1.781, 0.866, 19.26], [7.798, 3.249, 15.22], [3.595, 9.256, 16.978], [2.614, 2.074, 19.744], [6.198, 9.279, 14.157], [4.564, 8.805, 19.109], [7.081, 1.957, 15.447], [5.709, 1.883, 14.716], [0.328, 1.261, 19.296], [0.754, 9.809, 13.139], [7.793, 6.649, 20.294], [0.988, 8.283, 13.27], [2.876, 5.325, 17.624], [9.313, 4.562, 16.58], [10.023, 3.012, 17.138], [6.85, 1.752, 16.967], [9.954, 8.31, 16.546], [7.611, 4.45, 17.813], [5.134, 5.473, 16.494], [0.312, 6.476, 16.915], [0.248, 10.075, 16.142], [4.415, 7.914, 15.307], [4.857, 5.78, 19.043], [8.068, 1.294, 19.112], [0.615, 7.798, 14.662], [2.462, 8.028, 12.96], [4.783, 3.582, 18.088], [4.352, 5.002, 17.705], [6.392, 7.101, 15.571], [7.844, 0.678, 15.022]]}, "structure_after_r2SCAN": {"cell_angstrom": [10.5, 10.5, 30.0], "elements": "O O Si O Si O Si O O O O Si O Si O O Si O O O O O O Si O O O O Si O O O Si Si Si O O Si O O Si O Si O O Si Si O O Si O Si Si O Si Si O O O O O O O O O O O Si O O Si Si O O Hf Hf O O O Hf Hf O O O O Hf Hf O Hf O Hf Hf O O O O O O O Hf Hf O O O O O O O O O Hf Hf O O O Hf Hf O O Hf O Hf O O O O Hf O Hf Hf O Hf Hf O O O O O Hf O Hf O O O P O U O O O P O O O O P O U O O U O O O O O O O O O O P U O", "tags": "000011001110110101010000001100001000010110110011101011110100011001001010111221221112122122212111212211112111122112121222212221112221122212121221111111111111111111111111111111", "positions_angstrom": [[2.664, 7.051, 7.32], [5.564, 3.476, 7.791], [6.219, 0.589, 6.821], [2.446, 10.055, 8.731], [4.274, 4.156, 11.54], [7.296, 10.073, 10.072], [6.163, 3.412, 6.29], [1.375, 8.033, 5.287], [8.209, 10.12, 12.528], [6.6, 6.751, 9.898], [-0.002, 7.503, 12.195], [8.824, 4.387, 7.108], [5.062, 5.552, 11.615], [5.092, 1.68, 13.052], [7.292, 1.156, 7.933], [0.737, 5.702, 10.446], [5.41, 6.345, 5.797], [4.014, 7.074, 9.682], [6.736, 7.254, 5.488], [9.847, 10.474, 9.163], [0.376, 8.959, 7.538], [8.032, 5.595, 7.788], [9.531, 3.603, 8.349], [0.558, 3.048, 8.371], [3.46, 4.846, 8.369], [6.916, 9.828, 6.086], [4.067, 0.454, 12.902], [8.394, 1.627, 10.467], [0.179, 8.973, 5.94], [4.008, 6.889, 5.103], [3.392, 2.081, 8.391], [5.607, 4.732, 5.473], [1.202, 4.268, 11.049], [7.649, 8.38, 6.278], [3.836, 6.4, 8.247], [9.908, 4.815, 5.968], [5.872, 1.86, 5.824], [7.669, 9.738, 13.993], [5.21, 6.528, 7.396], [0.88, 8.433, 10.006], [0.404, 3.099, 13.796], [7.77, 8.082, 7.889], [5.232, 6.931, 10.771], [9.135, 7.022, 9.859], [9.162, 8.438, 5.641], [3.307, 0.58, 7.769], [7.854, 6.818, 8.886], [10.034, 1.721, 13.884], [0.356, 3.756, 12.31], [0.934, 4.253, 5.862], [2.706, 4.47, 11.539], [4.21, 3.451, 8.655], [8.288, 0.574, 9.179], [6.352, 1.354, 12.103], [0.787, 9.624, 8.911], [7.536, 0.556, 11.383], [0.987, 2.714, 5.241], [4.672, 3.368, 10.194], [1.383, 4.032, 7.392], [1.86, 5.415, 5.229], [4.829, 0.07, 7.517], [1.116, 3.132, 9.872], [-0.151, 4.286, 14.777], [2.594, 0.757, 6.314], [7.766, 3.491, 6.309], [4.589, 3.172, 12.774], [0.278, 0.039, 5.433], [2.464, 6.873, 5.7], [5.086, 8.163, 11.791], [0.528, 1.597, 7.622], [0.06, 7.159, 10.576], [1.073, 1.298, 6.092], [1.967, 4.595, 19.759], [1.994, 10.057, 20.044], [8.989, 4.902, 20.464], [2.326, 8.506, 24.256], [0.855, 8.509, 22.862], [8.309, 9.271, 17.204], [8.826, 8.517, 22.655], [2.328, 1.504, 24.255], [9.085, 8.294, 20.327], [9.698, 10.156, 20.997], [7.691, 3.312, 20.25], [1.18, 10.257, 24.676], [8.455, 8.518, 14.686], [2.327, 5.002, 24.253], [10.244, 3.255, 23.14], [2.101, 8.005, 17.329], [7.58, 5.008, 24.24], [3.625, 6.755, 24.626], [4.99, 6.756, 23.15], [4.131, 1.526, 20.509], [3.624, 10.255, 24.631], [2.815, 9.936, 15.022], [1.82, 2.422, 14.303], [5.127, 10.114, 16.71], [8.827, 1.506, 22.658], [10.081, 6.68, 21.054], [0.858, 5.005, 22.857], [4.988, 10.256, 23.152], [3.544, 5.18, 20.556], [10.219, 7.951, 18.706], [4.644, 10.193, 21.128], [2.384, 6.99, 20.084], [3.572, 8.51, 22.67], [7.175, 8.972, 19.642], [9.986, 5.042, 18.763], [4.694, 3.396, 20.94], [5.407, 1.16, 19.074], [6.102, 8.507, 22.856], [4.991, 3.255, 23.15], [4.184, 9.008, 13.34], [10.135, 3.246, 21.05], [6.104, 1.504, 22.863], [2.208, 0.31, 17.671], [10.245, 6.756, 23.138], [6.768, 10.25, 18.09], [8.877, 6.76, 24.608], [6.434, 10.254, 24.674], [7.579, 8.508, 24.242], [8.83, 5.008, 22.655], [6.599, 2.845, 18.604], [1.18, 3.256, 24.676], [8.875, 10.259, 24.618], [3.576, 1.503, 22.669], [6.156, 7.673, 17.29], [6.023, 7.28, 19.357], [6.496, 6.285, 13.855], [7.582, 1.505, 24.246], [10.242, 10.259, 23.143], [3.624, 3.252, 24.626], [9.221, 1.559, 20.426], [3.33, 8.649, 20.601], [6.104, 5.008, 22.856], [6.435, 3.26, 24.671], [1.182, 6.754, 24.671], [4.826, 6.95, 21.009], [8.875, 3.258, 24.611], [1.2, 6.117, 18.59], [3.576, 5.002, 22.669], [1.036, 0.579, 14.563], [0.858, 1.507, 22.861], [6.436, 6.758, 24.669], [8.327, 6.336, 16.082], [1.654, 0.713, 19.027], [7.692, 3.179, 15.097], [3.509, 9.127, 16.816], [2.469, 1.91, 19.558], [6.137, 9.234, 14.085], [4.435, 8.679, 18.913], [7.011, 1.869, 15.329], [5.638, 1.768, 14.623], [0.199, 1.097, 19.052], [0.708, 9.784, 13.048], [7.691, 6.504, 20.084], [0.956, 8.264, 13.167], [2.809, 5.254, 17.358], [9.18, 4.472, 16.483], [9.808, 2.859, 16.989], [6.782, 1.647, 16.844], [9.876, 8.191, 16.405], [7.475, 4.352, 17.705], [5.095, 5.389, 16.283], [0.219, 6.34, 16.716], [0.11, 10.001, 16.042], [4.324, 7.846, 15.128], [4.775, 5.647, 18.819], [7.923, 1.14, 18.975], [0.614, 7.775, 14.571], [2.42, 8.006, 12.822], [4.672, 3.461, 17.836], [4.28, 4.891, 17.463], [6.331, 7.071, 15.424], [7.805, 0.607, 14.912]]}, "run_times": ["melt and quench of 2 cells with the learned potential PET-MAD, 64 runs (174 atoms): 2,369 to 5,615 s each on 4 vCPUs (AMD EPYC, Intel Xeon).", "r²SCAN relaxation, 128 runs (174 atoms): 483 to 8,116 s each on 16 vCPUs (AMD EPYC, Intel Xeon).", "HSE06 single point, 4 runs (174 atoms): 619 to 844 s each on 16 vCPUs (AMD EPYC)."]}